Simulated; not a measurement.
{"reaction": "HfPhCl3 → HfCl3 + Ph", "what": "Loss of Ph from trichloro(phenyl)hafnium as a radical, in the gas", "ligands": {"Ph": "phenyl"}, "about": "Each species is calculated as one uncharged molecule in vacuum, in its lowest form found, whatever its form in a real solid, liquid or vapour. Molecules are chosen to fill series, and some have never been made.", "series": ["Loss of Ph from MPhCl3 as a radical, in the gas", "Loss of X from HfCl3X as a radical, in the gas", "Loss of Ph from HfPhZ3 as a radical, in the gas"], "method": {"program": "The DFT code, in Gaussian basis sets, with all electrons and scalar relativity (X2C).", "structures": "Shapes, conformers and spins were searched with the learned potential OrbMol-v2. The lowest few of each spin were then relaxed in PBE0-D3(BJ), which also gave the harmonic vibrations. That used x2c-TZVPPall on C and H, and the energies' basis on other atoms.", "energies": "Single points on those structures, each with a search for lower electronic states, in x2c-TZVPPall (quadruple zeta from K on) with added diffuse functions, and with no counterpoise correction. Open shells are unrestricted, and so is a singlet where that lowers it. Each species has the spin that is lowest in ωB97M-V, which is the main method. ωB97M(2) is a double hybrid. Its second-order term can fail badly for a partly filled d shell, above all in the first row.", "CCSD(T)": "On restricted Hartree–Fock orbitals, in x2c-TZVPPall, plus MP2's change on going to x2c-QZVPPall with added diffuse functions. Hf to Hg instead have cc-pwCVTZ-PP and cc-pwCVQZ-PP, with core potentials. The valence is correlated, with any shells just under it, and the rest is frozen. It isn't extrapolated to a complete basis.", "thermal_terms": "An ideal gas at 1 bar, of rigid rotors with PBE0-D3(BJ)'s unscaled harmonic vibrations. The entropy of modes under about 100 cm⁻¹ is damped by Grimme's formula. Only one conformer counts, so entropies and free energies of floppy molecules are rough. All the methods share these terms, and the spin–orbit shift.", "charges_and_bond_orders": "Intrinsic charges and spin populations come from the DFT code's own form of intrinsic atomic orbitals, and bond orders are Wiberg–Mayer indices in similar orbitals.", "spin_orbit_coupling": "Its shift is that of self-consistent two-component PBE0, in a triple-zeta basis with spin–orbit core potentials on heavy atoms. A light degenerate radical has its first-order lowering instead, and a free F, Cl or Br atom has its hydride's shift plus that lowering (an atom's from the DFT code's built-in PBE atom)."}, "check_against_measurements": "This reaction counts as unchecked, as the check had too few cases like it. On 30 measured transition metals' bond enthalpies (nearly all to F, Cl or methyl, and none of them to Zr or Hf), ωB97M-V is off by a mean of 18 kJ/mol (4.8%), and passes the marks that were set beforehand.", "check_of_the_search": "Of 139 random reactions that were searched again, with 2.5 times the effort and other random starts, 0 of 263 species and 2 of 32 saddles came out over 4 kJ/mol lower. The largest fall in a barrier was 41 kJ/mol (13%). The reaction enthalpies moved by a mean of 0.1 kJ/mol (0.04%). That leaves out 1 whose repeat hadn't ended.", "products_less_reactants": {"enthalpy_at_298_K_kJ_per_mol": {"ωB97M-V": 363.3, "PBE0-D3(BJ)": 353.4, "r²SCAN-D4": 340.6, "ωB97M(2)": 370.1, "CCSD(T)": 364.0}, "agreement": "The 5 values agree on its sign. They span 30 kJ/mol, or 8% of ωB97M-V's.", "its_parts_kJ_per_mol": {"ωB97M-V electronic energy": 371.4, "spin–orbit shift": -0.3, "PBE0-D3(BJ) zero-point energy": -6.7, "heating to 298 K": -1.1}, "PBE0-D3(BJ)_entropy_at_298_K_J_per_mol_K": 169, "ωB97M-V_Gibbs_energy_at_1_bar_kJ_per_mol": {"298 K": 313, "500 K": 277, "700 K": 241}, "D3(BJ)_dispersion's_part_of_PBE0's_value_kJ_per_mol": 16.2}, "the_broken_bond_in_PBE0-D3(BJ)": {"ligand": "Ph", "distances_Å": {"Hf–C": 2.16}, "bond_order": 0.88, "relaxed_force_constant_N_per_m": 229, "ligand's_intrinsic_charge_e": -0.29, "ligand's_Bader_charge_e": -0.49, "electronic_energy_to_part_the_unrelaxed_fragments_kJ_per_mol": 395, "their_relaxation_afterwards_kJ_per_mol": {"the rest": -18, "the ligand": -15}}, "ceilings_on_the_rate": {"method": "A rough ceiling, as no path was searched: the equilibrium constant, times the rate at which the two products would rejoin if every collision of hard spheres 5 Å across did so, and at most kT/h. A barrier to rejoining, a change of spin or the need to line up makes the real rate lower, perhaps by powers of ten. It's the forward rate alone, in the high-pressure limit, so a small molecule at a reactor's pressure can be far slower, and a surface far faster. The rates aren't checked against measurements, and an error of 10 kJ/mol changes one 8-fold at 300 °C. The methods share their entropies, whose error can be tenfold too, and isn't in the spread.", "200 °C": {"log10_of_the_rate_per_s": {"ωB97M-V": -21.4, "PBE0-D3(BJ)": -20.3, "r²SCAN-D4": -18.9, "ωB97M(2)": -22.1, "CCSD(T)": -21.5}, "spread_across_methods_in_powers_of_ten": 3.3, "in_ωB97M-V": {"set_by": "the products' parting", "ΔH_kJ_per_mol": 361, "log10_of_the_prefactor_of_exp(−ΔH/RT)_per_s": 18.5}}, "300 °C": {"log10_of_the_rate_per_s": {"ωB97M-V": -14.4, "PBE0-D3(BJ)": -13.5, "r²SCAN-D4": -12.3, "ωB97M(2)": -15.0, "CCSD(T)": -14.5}, "spread_across_methods_in_powers_of_ten": 2.7, "in_ωB97M-V": {"set_by": "the products' parting", "ΔH_kJ_per_mol": 360, "log10_of_the_prefactor_of_exp(−ΔH/RT)_per_s": 18.4}}, "400 °C": {"log10_of_the_rate_per_s": {"ωB97M-V": -9.5, "PBE0-D3(BJ)": -8.7, "r²SCAN-D4": -7.7, "ωB97M(2)": -10.0, "CCSD(T)": -9.5}, "spread_across_methods_in_powers_of_ten": 2.3, "in_ωB97M-V": {"set_by": "the products' parting", "ΔH_kJ_per_mol": 358, "log10_of_the_prefactor_of_exp(−ΔH/RT)_per_s": 18.3}}}, "species": [{"species": "HfPhCl3", "name": "trichloro(phenyl)hafnium", "formula": "C6H5Cl3Hf", "spin": "singlet", "starts_relaxed": {"by the learned potential": 16, "by DFT, until clearly higher": 1}, "in_PBE0-D3(BJ)": {"bonds_to_the_centre": [{"ligand": "Ph", "count": 1, "distances_Å": {"Hf–C": 2.16}, "bond_order": 0.88, "relaxed_force_constant_N_per_m": 229, "ligand's_intrinsic_charge_e": -0.29}, {"ligand": "Cl", "count": 3, "distances_Å": {"Hf–Cl": 2.315}, "bond_order": 1.06, "relaxed_force_constant_N_per_m": 245, "ligand's_intrinsic_charge_e": -0.32}], "angles_degrees": {"C–Hf–Cl": [106, 107], "Cl–Hf–Cl": [111, 112, 113]}, "centre's_charge_e": {"intrinsic": 1.28, "Bader": 2.38}, "dipole_moment_D": 2.3, "highest_filled_level_eV": -7.73, "orbital_gap_eV": 5.6, "zero_point_energy_kJ_per_mol": 245.5, "entropy_at_298_K_J_per_mol_K": 466, "strongest_harmonic_infrared_bands_[cm⁻¹,km/mol]": [[235, 30], [374, 34], [389, 151], [715, 50], [1106, 82]], "atoms_Å": "Hf 0.000 0.000 0.000; C 2.740 -0.022 1.406; C 4.077 -0.302 1.641; C 4.803 -1.030 0.708; C 4.191 -1.475 -0.455; C 2.854 -1.193 -0.687; C 2.097 -0.460 0.239; H 2.195 0.552 2.151; H 4.554 0.047 2.549; H 5.848 -1.250 0.889; H 4.759 -2.042 -1.183; H 2.396 -1.549 -1.604; Cl -0.582 -0.637 -2.148; Cl -0.219 2.277 0.357; Cl -1.123 -1.217 1.617"}}, {"species": "HfCl3", "name": "hafnium trichloride", "formula": "Cl3Hf", "spin": "doublet", "⟨S²⟩_in_ωB97M-V": 0.751, "starts_relaxed": {"by the learned potential": 16, "by DFT, until clearly higher": 5}, "in_PBE0-D3(BJ)": {"bonds_to_the_centre": [{"ligand": "Cl", "count": 3, "distances_Å": {"Hf–Cl": 2.307}, "bond_order": 1.06, "relaxed_force_constant_N_per_m": 251, "ligand's_intrinsic_charge_e": -0.33}], "angles_degrees": {"Cl–Hf–Cl": [120]}, "centre's_charge_e": {"intrinsic": 1.0, "Bader": 1.93}, "centre's_intrinsic_spin_population": 1.05, "dipole_moment_D": 0.0, "highest_filled_level_eV": -6.13, "orbital_gap_eV": 3.63, "zero_point_energy_kJ_per_mol": 8.3, "entropy_at_298_K_J_per_mol_K": 347, "strongest_harmonic_infrared_bands_[cm⁻¹,km/mol]": [[393, 173]], "atoms_Å": "Hf 0.000 0.000 0.000; Cl 0.525 -2.243 0.124; Cl -2.089 0.659 -0.722; Cl 1.567 1.585 0.594"}}, {"species": "Ph", "name": "phenyl radical", "formula": "C6H5", "smiles": "[c]1ccccc1", "spin": "doublet", "⟨S²⟩_in_ωB97M-V": 0.759}], "run_times": ["search over shapes, conformers and spins, with the learned potential OrbMol-v2, 3 runs (4 to 15 atoms): 13 to 46 s each on 4 vCPUs (AMD EPYC).", "PBE0-D3(BJ) relaxations and vibrations, in the DFT code (15 atoms): 329 s on 8 vCPUs (AMD EPYC).", "single points in four functionals, with PBE0's charges and bond orders, in the DFT code (15 atoms): 200 s on 8 vCPUs (AMD EPYC).", "PBE0-D3(BJ) relaxations and vibrations, in the DFT code, 2 runs (4 to 11 atoms): 28 to 500 s each on 4 vCPUs (AMD EPYC).", "single points in four functionals, with PBE0's charges and bond orders, in the DFT code, 2 runs (4 to 11 atoms): 41 to 69 s each on 4 vCPUs (AMD EPYC).", "PBE0 single points without and with spin–orbit coupling, in the DFT code (15 atoms): 28 s on 8 vCPUs (AMD EPYC).", "CCSD(T) in a triple-zeta basis, and MP2 in a quadruple-zeta one, in the DFT code (15 atoms): 586 s on 32 vCPUs (Intel Xeon).", "PBE0 single points without and with spin–orbit coupling, in the DFT code, 2 runs (4 to 11 atoms): 17 to 28 s each on 4 vCPUs (AMD EPYC).", "CCSD(T) in a triple-zeta basis, and MP2 in a quadruple-zeta one, in the DFT code (4 atoms): 118 s on 8 vCPUs (AMD EPYC).", "CCSD(T) in a triple-zeta basis, and MP2 in a quadruple-zeta one, in the DFT code (11 atoms): 76 s on 16 vCPUs (AMD EPYC).", "PBE0-D3(BJ) single points of the two unrelaxed fragments, in the DFT code (4 atoms): 16 s on 8 vCPUs (AMD EPYC)."]}